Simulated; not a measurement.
{"formula": "LaMgBi2", "space_group": "P4/mmm", "property": "relaxed structure and formation energy", "method": {"name": "r²SCAN+rVV10", "program": "dft"}, "notes": ["A learned potential took the relaxation's first steps, and DFT finished it. No distortion of lower symmetry was looked for, except any that an order of spins or orbitals brings, so the crystal may be unstable against one.", "The values with spin–orbit coupling rest on a further run, with no atom moved. All the others leave it out.", "The hull is built from a list of measured and predicted phases of these elements, in the same method. Most of those were relaxed by a learned potential and then loosely by DFT, which in a few left the potential's cell as it was.", "Without spin–orbit coupling, which lowers free atoms of Tl, Pb, Bi and Po, the cohesive energy is too high.", "The states at the Fermi level are averaged over about 0.1 eV.", "The formation energy is relative to double hcp La, hcp Mg and rhombohedral Bi."], "structure": {"cell": {"a": 5.167, "c": 4.373}, "sites": [["La", "1a", 0, 0, 0], ["Mg", "1c", 0.5, 0.5, 0], ["Bi", "2e", 0, 0.5, 0.5]], "relaxed_in": "r²SCAN+rVV10", "before_relaxation": {"source": "a calculated one from the Alexandria database", "space_group": "P4/mmm", "cell": {"a": 5.193, "c": 4.423}, "sites": [["La", "1a", 0, 0, 0], ["Mg", "1c", 0.5, 0.5, 0], ["Bi", "2e", 0, 0.5, 0.5]]}}, "values": {"formation_energy_eV_per_atom": -0.652, "energy_above_hull_meV_per_atom": 145, "cohesive_energy_eV_per_atom": 3.44, "band_gap_eV": 0.0, "states_at_fermi_level_per_eV_per_atom": 0.52, "unenhanced_sommerfeld_coefficient_mJ_per_K2_per_mol_of_atoms": 1.22, "density_g_per_cm3": 8.27, "volume_Å3_per_atom": 29.19, "magnetic_order": "none", "formation_energy_with_spin_orbit_eV_per_atom": -0.648, "band_gap_with_spin_orbit_eV": 0.0, "states_at_fermi_level_with_spin_orbit_per_eV_per_atom": 0.54, "dimensions_of_bonding": 3, "is_polar": false, "nearest_neighbours_Å": {"La–Bi": 3.38, "Mg–Bi": 3.38}, "neighbours": {"La": "8 Bi at 3.38 Å and 4 Mg at 3.65 Å", "Mg": "8 Bi at 3.38 Å and 4 La at 3.65 Å", "Bi": "4 La at 3.38 Å, 4 Mg at 3.38 Å and 4 Bi at 3.65 Å [cuboctahedron]"}, "lowest_mixture_of_other_formulas": [{"formula": "La3Mg2Bi6", "space_group": "C2/m", "share_of_atoms": 0.55, "formation_energy_eV_per_atom": -0.827, "structure_is_by_analogy": true}, {"formula": "LaMg3Bi3", "space_group": "R-3", "share_of_atoms": 0.35, "formation_energy_eV_per_atom": -0.604, "structure_is_by_analogy": true}, {"formula": "LaBi", "space_group": "Fm-3m", "share_of_atoms": 0.1, "formation_energy_eV_per_atom": -1.305, "structure_is_from": "the Materials Project"}], "energy_above_that_mixture_meV_per_atom": 145}, "notes_on_the_results": {"notes": ["Another structure of this formula, one from Alexandria in space group P4/nmm, lies 97 meV per atom below the crystal. That structure has a formation energy of −0.749 eV per atom and 29.8 Å³ per atom, and is listed with 8 atoms in its primitive cell. On its own mesh of k-points, that structure's gap is zero in r²SCAN+rVV10 (a full calculation may find another magnetic order, and a gap that differs by about 1 eV).", "No lower state came from starting with parallel or opposed spins."], "on_the_method": {"known_error": "On compounds with a large volume per atom in our tests, it missed measured formation enthalpies by 0.06 eV per atom and volumes by 1.7% on average. Its competing phases and elements may have used any of our builds. Put on one zero, their energies agreed within 0.13 meV per atom in nine of ten, but about one magnetic run in fifty ended in another state."}}, "run_times": {"relaxation_and_ground_state": ["The learned potential PET-MAD, first guess at the structure, which DFT may not use (4 atoms): 10 s on 4 vCPUs (AMD EPYC).", "r²SCAN+rVV10 single point, 8 runs: from 6 s (4 atoms, 256 k-points, light settings) to 19 s (8 atoms, 128 k-points, spin-polarised, light settings) on 4 vCPUs (Intel Xeon), summing to 99 s.", "r²SCAN+rVV10 relaxation (4 atoms, 300 k-points, 4 steps): 12 s on 4 vCPUs (Intel Xeon).", "r²SCAN+rVV10 relaxation (4 atoms, 1,782 k-points, 5 steps): 23 s on 16 vCPUs (Intel Xeon).", "r²SCAN+rVV10 single point with band energies (4 atoms, 384 k-points, bands at 193 k-points): 15 s on 4 vCPUs (Intel Xeon).", "r²SCAN+rVV10 single point with density of states (4 atoms, 1,573 k-points): 17 s on 4 vCPUs (Intel Xeon).", "r²SCAN+rVV10+SOC single point with density of states (4 atoms, 1,573 k-points): 30 s on 16 vCPUs (Intel Xeon).", "Together these used 24 vCPU-minutes."]}}